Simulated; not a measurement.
{"formula": "Ba2Ag3Au4In", "space_group": "P-4m2", "property": "electric field gradients and quadrupole couplings", "method": {"name": "r²SCAN", "program": "dft", "known_error": "These runs use's own PAW data, which differ from the ground state's."}, "notes": ["The gradients are for atoms at rest. Vzz is the tensor's principal value of largest size. A coupling is the size of eQVzz/h, for the isotope's tabulated quadrupole moment Q (Stone, IAEA, INDC(NDS)-0833, 2021). A site's number counts its element's sites in the structure's order.", "Spin–orbit coupling is left out, which can move the gradients at and beside Au and In. In our tests it moved some heavy elements' by next to nothing, and Bi's in Bi₂Se₃ by over half."], "caution": "Some of these results are doubtful; see the notes after them.", "structure": {"cell": {"a": 4.781, "c": 11.05}, "sites": [["Ba", "2g", 0, 0.5, 0.2654], ["Ag", "1a", 0, 0, 0], ["Ag", "2g", 0, 0.5, 0.6258], ["Au", "1c", 0.5, 0.5, 0.5], ["Au", "1d", 0, 0, 0.5], ["Au", "2g", 0, 0.5, 0.8703], ["In", "1b", 0.5, 0.5, 0]], "relaxed_in": "r²SCAN", "starting_structure": "a calculated one from the Alexandria database"}, "values": {"sites": {"Ba": {"Vzz_1e21_V_per_m2": -2.23, "asymmetry": 0.46, "isotope": "137Ba", "quadrupole_coupling_size_MHz": 12.8, "highest_NQR_line_MHz": 6.6}, "Ag1": {"Vzz_1e21_V_per_m2": 4.5, "asymmetry": 0.0}, "Ag2": {"Vzz_1e21_V_per_m2": -5.58, "asymmetry": 0.17}, "Au1": {"Vzz_1e21_V_per_m2": 13.3, "asymmetry": 0.0, "Vzz_axis": "along c", "isotope": "197Au", "quadrupole_coupling_size_MHz": 176, "highest_NQR_line_MHz": 87.9}, "Au2": {"Vzz_1e21_V_per_m2": 15.3, "asymmetry": 0.0, "Vzz_axis": "along c", "isotope": "197Au", "quadrupole_coupling_size_MHz": 202, "highest_NQR_line_MHz": 101}, "Au3": {"Vzz_1e21_V_per_m2": 8.96, "asymmetry": 0.79, "Vzz_axis": "at right angles to c", "isotope": "197Au", "quadrupole_coupling_size_MHz": 119, "highest_NQR_line_MHz": 65.2}, "In": {"Vzz_1e21_V_per_m2": -3.7, "asymmetry": 0.0, "isotope": "115In", "quadrupole_coupling_size_MHz": 69.1, "highest_NQR_line_MHz": 11.5}}}, "ground_state": {"method": "r²SCAN", "program": "dft", "energy_above_hull_meV_per_atom": 82, "magnetic_order": "none"}, "notes_on_the_results": {"notes": ["By Löwdin's projections in the DFT code, Au1's d orbitals hold 9.79 electrons, and dxy + dx²−y² − (dxz + dyz)/2 − dz² is +0.01, with z along the axis of Vzz; Au2's d orbitals hold 9.79 electrons, and dxy + dx²−y² − (dxz + dyz)/2 − dz² is +0.01, with z along the axis of Vzz; Au3's d orbitals hold 9.72 electrons, and dxy + dx²−y² − (dxz + dyz)/2 − dz² is −0.03, with z along the axis of Vzz. These counts move charge from anions to cations, so they compare only between sites with like neighbours, and to about 0.03 electron. A positive imbalance makes Vzz more positive, but uneven p orbitals, which aren't counted, often outweigh it.", "The gradient at Au1, Au2 and Au3 is less sure than the known error says. Those of linear gold(I) were 11 to 38% too small, and those of square-planar gold(III) up to 1.9 mm/s off, most of all where the measured one is near zero.", "At Ba, Ag1, Ag2 and In, a coarser mesh of k-points may change the gradient by up to a quarter, or by 0.04 × 10²¹ V/m² where it is small."]}, "run_times": {"this_property": ["r²SCAN single point with electric field gradients (10 atoms, 1,568 k-points): 1.7 min on 4 vCPUs (Intel Xeon).", "r²SCAN single point with electric field gradients on a coarser k-mesh as a check (10 atoms, 726 k-points): 99 s on 4 vCPUs (Intel Xeon).", "r²SCAN single point (10 atoms, 384 k-points): 52 s on 4 vCPUs (Intel Xeon).", "Together these used 17 vCPU-minutes."]}}